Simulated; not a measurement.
{"material": "amorphous B₀.₈La₀.₂O₁.₅ on 4H-SiC", "family": "amorphous insulators on GaN and silicon carbide", "design": {"channel": "4H-SiC", "host": "B", "guest": "La", "share": 0.2, "nitrogen": 0}, "what": "one periodic stack of amorphous B₀.₈La₀.₂O₁.₅ and 4H-SiC(0001), with two interfaces", "formula": "La9B37C120H24O81Si120", "method": "Quenched from the melt with the learned potential PET-MAD, and partly relaxed in r²SCAN with the channel's inner planes held. The barriers use this stack's line-up, HSE06 edges for the channel, and dielectric-dependent PBE0 edges for the vibrating glass. The channel is two mirrored halves, whose backs are capped with hydrogen and face each other across a gap.", "check_against_measurements": {"summary": "Barriers for holes were compared with 18 photoemission values from three groups, mostly of simple oxides on GaN. A change of insulator within one group's values was 0.63 eV off, against 1.03 eV for predicting no change, but among the metal oxides alone it was hardly better than predicting no change. Barriers for electrons failed the same check (1.6 eV off, no better than no change), and oxynitrides, the interface's own dipole and the other properties are unchecked.", "properties": {"barrier for holes": {"bar": "missed, with an error in a change of 0.63 eV, where 0.5 was allowed and predicting no change gives 1.03", "least_change_taken_as_resolved": "0.65 eV"}}, "failed": {"barrier for electrons": "an error in a change of 1.63 eV, against a bar of 0.50 and 1.60 for predicting no change"}}, "known_limit": "Against 12 measured cases on GaN and SiC, ten of this method's conduction edges were within about 0.8 eV, as often high as low. MgO's was about 3 eV too low, and that of an oxide of Al and Ti 1.5 eV too high. So a change in the barrier for electrons between insulators was no better than predicting none.", "caveats": ["By our own rule, a cell is partly crystallised if its cations' strongest Bragg peak is over half a perfect crystal's. Glassy ones have 0.15 to 0.4 of it, and some lie between.", "The hybrid's gaps of these glasses can miss those of real films by about 2 eV either way. Silica's is 9.9 eV against a measured 8.9 (Afanas'ev and Stesmans, 2000), and MgO's barriers on GaN are 2.3 eV for holes and 0.1 for electrons, against a measured 1.2 and 2.8 (Supardan and colleagues, 2019)."], "quench_ps": 13.8, "partly_crystallised": false, "strongest_bragg_peak_of_the_cations": 0.194, "barriers_ev": {"electrons": 2.821, "holes": 2.127}, "r2scan_gap_at_one_k_point_ev": 2.598, "largest_force_left_ev_angstrom": 0.345, "structure_from_learned_potential": {"lattice_angstrom": [[9.228, 5.328, 0.0], [-9.228, 5.328, 0.0], [0.0, 0.0, 45.898]], "sites_fractional": [["Si", 0.9966, 0.5013, 0.597], ["Si", 0.1729, 0.8409, 0.5976], ["Si", 0.9925, 0.0014, 0.5983], ["Si", 0.1663, 0.3343, 0.5982], ["Si", 0.3351, 0.671, 0.5951], ["Si", 0.3294, 0.161, 0.5958], ["Si", 0.5003, 0.4953, 0.5965], ["Si", 0.6575, 0.8305, 0.5967], ["Si", 0.4942, 0.002, 0.5967], ["Si", 0.6608, 0.335, 0.597], ["Si", 0.8387, 0.6655, 0.5988], ["Si", 0.8305, 0.1628, 0.5973], ["C", 0.1651, 0.668, 0.584], ["C", 0.3328, 0.0002, 0.581], ["C", 0.1625, 0.166, 0.5844], ["C", 0.3341, 0.5005, 0.5841], ["C", 0.4988, 0.8377, 0.5819], ["C", 0.4954, 0.3298, 0.5821], ["C", 0.6685, 0.6667, 0.5852], ["C", 0.8269, 0.9965, 0.5832], ["C", 0.6659, 0.1686, 0.585], ["C", 0.8301, 0.4988, 0.5831], ["C", 0.0007, 0.8364, 0.5853], ["C", 0.998, 0.333, 0.5847], ["Si", 0.1663, 0.6673, 0.5424], ["Si", 0.3332, 0.9997, 0.5412], ["Si", 0.1657, 0.1663, 0.5426], ["Si", 0.3333, 0.4995, 0.5424], ["Si", 0.4999, 0.8347, 0.5415], ["Si", 0.4992, 0.3325, 0.5417], ["Si", 0.6676, 0.6668, 0.5428], ["Si", 0.832, 0.9991, 0.5421], ["Si", 0.6665, 0.1671, 0.5426], ["Si", 0.8325, 0.4999, 0.5422], ["Si", 0.0001, 0.8341, 0.543], ["Si", 0.9996, 0.3332, 0.5427], ["C", 0.1667, 0.5, 0.5286], ["C", 0.3333, 0.8333, 0.5286], ["C", 0.1667, 1.0, 0.5286], ["C", 0.3333, 0.3333, 0.5286], ["C", 0.5, 0.6667, 0.5286], ["C", 0.5, 0.1667, 0.5286], ["C", 0.6667, 0.5, 0.5286], ["C", 0.8333, 0.8333, 0.5286], ["C", 0.6667, 1.0, 0.5286], ["C", 0.8333, 0.3333, 0.5286], ["C", 0.0, 0.6667, 0.5286], ["C", 0.0, 0.1667, 0.5286], ["Si", 0.1667, 0.5, 0.4873], ["Si", 0.3333, 0.8333, 0.4873], ["Si", 0.1667, 1.0, 0.4873], ["Si", 0.3333, 0.3333, 0.4873], ["Si", 0.5, 0.6667, 0.4873], ["Si", 0.5, 0.1667, 0.4873], ["Si", 0.6667, 0.5, 0.4873], ["Si", 0.8333, 0.8333, 0.4873], ["Si", 0.6667, 1.0, 0.4873], ["Si", 0.8333, 0.3333, 0.4873], ["Si", 0.0, 0.6667, 0.4873], ["Si", 0.0, 0.1667, 0.4873], ["C", 0.1667, 0.6667, 0.4736], ["C", 0.3333, 0.0, 0.4736], ["C", 0.1667, 0.1667, 0.4736], ["C", 0.3333, 0.5, 0.4736], ["C", 0.5, 0.8333, 0.4736], ["C", 0.5, 0.3333, 0.4736], ["C", 0.6667, 0.6667, 0.4736], ["C", 0.8333, 0.0, 0.4736], ["C", 0.6667, 0.1667, 0.4736], ["C", 0.8333, 0.5, 0.4736], ["C", 0.0, 0.8333, 0.4736], ["C", 0.0, 0.3333, 0.4736], ["Si", 0.1667, 0.6667, 0.4325], ["Si", 0.3333, 0.0, 0.4325], ["Si", 0.1667, 0.1667, 0.4325], ["Si", 0.3333, 0.5, 0.4325], ["Si", 0.5, 0.8333, 0.4325], ["Si", 0.5, 0.3333, 0.4325], ["Si", 0.6667, 0.6667, 0.4325], ["Si", 0.8333, 0.0, 0.4325], ["Si", 0.6667, 0.1667, 0.4325], ["Si", 0.8333, 0.5, 0.4325], ["Si", 0.0, 0.8333, 0.4325], ["Si", 0.0, 0.3333, 0.4325], ["C", 1.0, 0.5, 0.4189], ["C", 0.1667, 0.8333, 0.4189], ["C", 0.0, 0.0, 0.4189], ["C", 0.1667, 0.3333, 0.4189], ["C", 0.3333, 0.6667, 0.4189], ["C", 0.3333, 0.1667, 0.4189], ["C", 0.5, 0.5, 0.4189], ["C", 0.6667, 0.8333, 0.4189], ["C", 0.5, 1.0, 0.4189], ["C", 0.6667, 0.3333, 0.4189], ["C", 0.8333, 0.6667, 0.4189], ["C", 0.8333, 0.1667, 0.4189], ["Si", 1.0, 0.5, 0.3776], ["Si", 0.1667, 0.8333, 0.3776], ["Si", 0.0, 0.0, 0.3776], ["Si", 0.1667, 0.3333, 0.3776], ["Si", 0.3333, 0.6667, 0.3776], ["Si", 0.3333, 0.1667, 0.3776], ["Si", 0.5, 0.5, 0.3776], ["Si", 0.6667, 0.8333, 0.3776], ["Si", 0.5, 1.0, 0.3776], ["Si", 0.6667, 0.3333, 0.3776], ["Si", 0.8333, 0.6667, 0.3776], ["Si", 0.8333, 0.1667, 0.3776], ["C", 0.1667, 0.6667, 0.3639], ["C", 0.3333, 0.0, 0.3639], ["C", 0.1667, 0.1667, 0.3639], ["C", 0.3333, 0.5, 0.3639], ["C", 0.5, 0.8333, 0.3639], ["C", 0.5, 0.3333, 0.3639], ["C", 0.6667, 0.6667, 0.3639], ["C", 0.8333, 0.0, 0.3639], ["C", 0.6667, 0.1667, 0.3639], ["C", 0.8333, 0.5, 0.3639], ["C", 0.0, 0.8333, 0.3639], ["C", 0.0, 0.3333, 0.3639], ["H", 0.1667, 0.6667, 0.3406], ["H", 0.3333, 0.0, 0.3406], ["H", 0.1667, 0.1667, 0.3406], ["H", 0.3333, 0.5, 0.3406], ["H", 0.5, 0.8333, 0.3406], ["H", 0.5, 0.3333, 0.3406], ["H", 0.6667, 0.6667, 0.3406], ["H", 0.8333, 0.0, 0.3406], ["H", 0.6667, 0.1667, 0.3406], ["H", 0.8333, 0.5, 0.3406], ["H", 0.0, 0.8333, 0.3406], ["H", 0.0, 0.3333, 0.3406], ["Si", 0.0021, 0.5009, 0.0011], ["Si", 0.1658, 0.8363, 0.0003], ["Si", 0.9949, 0.9994, 0.0007], ["Si", 0.1622, 0.3368, 0.0008], ["Si", 0.3388, 0.6737, 0.0005], ["Si", 0.337, 0.1711, 0.001], ["Si", 0.4995, 0.4952, 0.9993], ["Si", 0.6725, 0.8362, 0.0007], ["Si", 0.4984, 0.9965, 0.0008], ["Si", 0.6595, 0.3333, 0.9995], ["Si", 0.8327, 0.6659, 0.9977], ["Si", 0.8285, 0.1672, 0.0024], ["C", 0.1681, 0.6692, 0.0135], ["C", 0.3332, 0.0015, 0.0138], ["C", 0.1651, 0.1681, 0.0122], ["C", 0.3332, 0.5018, 0.0122], ["C", 0.505, 0.8349, 0.0146], ["C", 0.4991, 0.3343, 0.0157], ["C", 0.6657, 0.6654, 0.0126], ["C", 0.8335, 0.0029, 0.015], ["C", 0.6619, 0.1671, 0.0135], ["C", 0.8327, 0.499, 0.0123], ["C", 0.9978, 0.834, 0.0132], ["C", 0.9975, 0.3336, 0.015], ["Si", 0.1668, 0.6673, 0.0549], ["Si", 0.3335, 0.0004, 0.055], ["Si", 0.1663, 0.1669, 0.0546], ["Si", 0.3337, 0.5005, 0.0545], ["Si", 0.5012, 0.8335, 0.0553], ["Si", 0.5003, 0.3337, 0.0556], ["Si", 0.6664, 0.666, 0.0543], ["Si", 0.8332, 0.0001, 0.0556], ["Si", 0.6652, 0.1669, 0.055], ["Si", 0.8329, 0.4999, 0.0543], ["Si", 0.9992, 0.8331, 0.0546], ["Si", 0.9996, 0.3334, 0.0557], ["C", 0.1667, 0.5, 0.0685], ["C", 0.3333, 0.8333, 0.0685], ["C", 0.1667, 1.0, 0.0685], ["C", 0.3333, 0.3333, 0.0685], ["C", 0.5, 0.6667, 0.0685], ["C", 0.5, 0.1667, 0.0685], ["C", 0.6667, 0.5, 0.0685], ["C", 0.8333, 0.8333, 0.0685], ["C", 0.6667, 1.0, 0.0685], ["C", 0.8333, 0.3333, 0.0685], ["C", 0.0, 0.6667, 0.0685], ["C", 0.0, 0.1667, 0.0685], ["Si", 0.1667, 0.5, 0.1097], ["Si", 0.3333, 0.8333, 0.1097], ["Si", 0.1667, 1.0, 0.1097], ["Si", 0.3333, 0.3333, 0.1097], ["Si", 0.5, 0.6667, 0.1097], ["Si", 0.5, 0.1667, 0.1097], ["Si", 0.6667, 0.5, 0.1097], ["Si", 0.8333, 0.8333, 0.1097], ["Si", 0.6667, 1.0, 0.1097], ["Si", 0.8333, 0.3333, 0.1097], ["Si", 0.0, 0.6667, 0.1097], ["Si", 0.0, 0.1667, 0.1097], ["C", 0.1667, 0.6667, 0.1235], ["C", 0.3333, 0.0, 0.1235], ["C", 0.1667, 0.1667, 0.1235], ["C", 0.3333, 0.5, 0.1235], ["C", 0.5, 0.8333, 0.1235], ["C", 0.5, 0.3333, 0.1235], ["C", 0.6667, 0.6667, 0.1235], ["C", 0.8333, 0.0, 0.1235], ["C", 0.6667, 0.1667, 0.1235], ["C", 0.8333, 0.5, 0.1235], ["C", 0.0, 0.8333, 0.1235], ["C", 0.0, 0.3333, 0.1235], ["Si", 0.1667, 0.6667, 0.1646], ["Si", 0.3333, 0.0, 0.1646], ["Si", 0.1667, 0.1667, 0.1646], ["Si", 0.3333, 0.5, 0.1646], ["Si", 0.5, 0.8333, 0.1646], ["Si", 0.5, 0.3333, 0.1646], ["Si", 0.6667, 0.6667, 0.1646], ["Si", 0.8333, 0.0, 0.1646], ["Si", 0.6667, 0.1667, 0.1646], ["Si", 0.8333, 0.5, 0.1646], ["Si", 0.0, 0.8333, 0.1646], ["Si", 0.0, 0.3333, 0.1646], ["C", 1.0, 0.5, 0.1782], ["C", 0.1667, 0.8333, 0.1782], ["C", 0.0, 0.0, 0.1782], ["C", 0.1667, 0.3333, 0.1782], ["C", 0.3333, 0.6667, 0.1782], ["C", 0.3333, 0.1667, 0.1782], ["C", 0.5, 0.5, 0.1782], ["C", 0.6667, 0.8333, 0.1782], ["C", 0.5, 1.0, 0.1782], ["C", 0.6667, 0.3333, 0.1782], ["C", 0.8333, 0.6667, 0.1782], ["C", 0.8333, 0.1667, 0.1782], ["Si", 1.0, 0.5, 0.2194], ["Si", 0.1667, 0.8333, 0.2194], ["Si", 0.0, 0.0, 0.2194], ["Si", 0.1667, 0.3333, 0.2194], ["Si", 0.3333, 0.6667, 0.2194], ["Si", 0.3333, 0.1667, 0.2194], ["Si", 0.5, 0.5, 0.2194], ["Si", 0.6667, 0.8333, 0.2194], ["Si", 0.5, 1.0, 0.2194], ["Si", 0.6667, 0.3333, 0.2194], ["Si", 0.8333, 0.6667, 0.2194], ["Si", 0.8333, 0.1667, 0.2194], ["C", 0.1667, 0.6667, 0.2332], ["C", 0.3333, 0.0, 0.2332], ["C", 0.1667, 0.1667, 0.2332], ["C", 0.3333, 0.5, 0.2332], ["C", 0.5, 0.8333, 0.2332], ["C", 0.5, 0.3333, 0.2332], ["C", 0.6667, 0.6667, 0.2332], ["C", 0.8333, 0.0, 0.2332], ["C", 0.6667, 0.1667, 0.2332], ["C", 0.8333, 0.5, 0.2332], ["C", 0.0, 0.8333, 0.2332], ["C", 0.0, 0.3333, 0.2332], ["H", 0.1667, 0.6667, 0.2565], ["H", 0.3333, 0.0, 0.2565], ["H", 0.1667, 0.1667, 0.2565], ["H", 0.3333, 0.5, 0.2565], ["H", 0.5, 0.8333, 0.2565], ["H", 0.5, 0.3333, 0.2565], ["H", 0.6667, 0.6667, 0.2565], ["H", 0.8333, 0.0, 0.2565], ["H", 0.6667, 0.1667, 0.2565], ["H", 0.8333, 0.5, 0.2565], ["H", 0.0, 0.8333, 0.2565], ["H", 0.0, 0.3333, 0.2565], ["B", 0.0422, 0.385, 0.9523], ["B", 0.9114, 0.4507, 0.8125], ["O", 0.9721, 0.6145, 0.6768], ["O", 0.0679, 0.3207, 0.6808], ["O", 0.8584, 0.7487, 0.876], ["O", 0.4085, 0.5677, 0.7536], ["O", 0.9026, 0.8974, 0.7438], ["O", 0.0598, 0.2256, 0.8245], ["O", 0.171, 0.8452, 0.9653], ["O", 0.3074, 0.1927, 0.7844], ["B", 0.2217, 0.4874, 0.8842], ["B", 0.39, 0.8364, 0.9525], ["O", 0.6931, 0.95, 0.8797], ["B", 0.8355, 0.9361, 0.9506], ["O", 0.5242, 0.2125, 0.8083], ["O", 0.0304, 0.8695, 0.7854], ["B", 0.1155, 0.6279, 0.8686], ["O", 0.3549, 0.7042, 0.9652], ["O", 0.6403, 0.3419, 0.6329], ["O", 0.3222, 0.2031, 0.8346], ["O", 0.1501, 0.0414, 0.7494], ["B", 0.5013, 0.1267, 0.738], ["O", 0.6802, 0.357, 0.8949], ["O", 0.1882, 0.1111, 0.8783], ["O", 0.6686, 0.4223, 0.7784], ["O", 0.9975, 0.6492, 0.7451], ["O", 0.8551, 0.1863, 0.7378], ["B", 0.2366, 0.052, 0.6859], ["O", 0.8525, 0.8806, 0.8156], ["O", 0.6239, 0.8202, 0.6326], ["O", 0.2105, 0.3474, 0.7402], ["B", 0.2832, 0.0985, 0.7631], ["O", 0.3074, 0.5022, 0.6676], ["O", 0.016, 0.4202, 0.8237], ["O", 0.3081, 0.5387, 0.8592], ["O", 0.8344, 0.6646, 0.963], ["O", 0.4448, 0.1934, 0.8772], ["B", 0.4969, 0.3309, 0.954], ["O", 0.9892, 0.5139, 0.6325], ["O", 0.2061, 0.8725, 0.6323], ["La", 0.2128, 0.407, 0.7908], ["B", 0.977, 0.2798, 0.8343], ["O", 0.316, 0.8329, 0.9279], ["O", 0.8312, 0.0184, 0.676], ["O", 0.7426, 0.2975, 0.6948], ["O", 0.1219, 0.5344, 0.8883], ["B", 0.3148, 0.1696, 0.8626], ["O", 0.5448, 0.9278, 0.8206], ["O", 0.4735, 0.7503, 0.6752], ["B", 0.59, 0.483, 0.7862], ["O", 0.1583, 0.327, 0.6333], ["O", 0.8695, 0.2054, 0.8536], ["O", 0.4726, 0.008, 0.6327], ["B", 0.8764, 0.0518, 0.6482], ["O", 0.4709, 0.4134, 0.8045], ["O", 0.8143, 0.1628, 0.9671], ["La", 0.0139, 0.468, 0.7134], ["O", 0.4934, 0.46, 0.9644], ["B", 0.9439, 0.5962, 0.6484], ["B", 0.9503, 0.7316, 0.8586], ["B", 0.4134, 0.2537, 0.8087], ["O", 0.7152, 0.2255, 0.7745], ["O", 0.2315, 0.396, 0.9024], ["B", 0.8258, 0.1935, 0.9381], ["O", 0.23, 0.7097, 0.8504], ["O", 0.9714, 0.9979, 0.9642], ["O", 0.1353, 0.3426, 0.9645], ["B", 0.0167, 0.5826, 0.7686], ["La", 0.1966, 0.1977, 0.9243], ["O", 0.2814, 0.1986, 0.6948], ["B", 0.6632, 0.3029, 0.793], ["La", 0.8463, 0.5926, 0.9159], ["O", 0.0152, 0.4854, 0.965], ["O", 0.3612, 0.6922, 0.6301], ["La", 0.6224, 0.1275, 0.8488], ["O", 0.5368, 0.2536, 0.7245], ["O", 0.8237, 0.1351, 0.6334], ["B", 0.6715, 0.3528, 0.7106], ["B", 0.7388, 0.999, 0.9059], ["O", 0.7064, 0.8585, 0.965], ["O", 0.3566, 0.1968, 0.9655], ["B", 0.1752, 0.3853, 0.661], ["B", 0.5511, 0.3871, 0.6458], ["B", 0.4089, 0.3301, 0.694], ["O", 0.7699, 0.3545, 0.8189], ["O", 0.2561, 0.6264, 0.705], ["B", 0.4958, 0.8076, 0.8052], ["O", 0.9871, 0.6275, 0.8677], ["O", 0.9522, 0.5702, 0.7959], ["B", 0.5337, 0.6628, 0.7689], ["O", 0.0869, 0.5043, 0.7649], ["O", 0.3405, 0.0227, 0.6741], ["La", 0.8823, 0.7238, 0.7086], ["O", 0.0766, 0.7873, 0.9176], ["O", 0.4697, 0.313, 0.9226], ["O", 0.3784, 0.6724, 0.8161], ["O", 0.8643, 0.6536, 0.6343], ["B", 0.3105, 0.6471, 0.8426], ["O", 0.728, 0.4925, 0.7161], ["O", 0.0974, 0.9585, 0.6909], ["O", 0.3319, 0.1365, 0.6307], ["B", 0.3311, 0.0068, 0.6426], ["B", 0.7301, 0.1643, 0.7497], ["La", 0.9232, 0.002, 0.8564], ["B", 0.1833, 0.8199, 0.9357], ["B", 0.4876, 0.7511, 0.6455], ["O", 0.5137, 0.3522, 0.674], ["B", 0.9551, 0.8463, 0.8106], ["O", 0.5473, 0.7897, 0.779], ["O", 0.7207, 0.1062, 0.919], ["O", 0.63, 0.6202, 0.7759], ["B", 0.3378, 0.6242, 0.684], ["La", 0.6324, 0.0712, 0.678], ["O", 0.4331, 0.4415, 0.7125], ["B", 0.0186, 0.93, 0.7603], ["O", 0.5949, 0.0706, 0.7344], ["O", 0.9566, 0.3073, 0.929], ["O", 0.377, 0.0539, 0.7534], ["O", 0.484, 0.9671, 0.9654], ["B", 0.5386, 0.292, 0.8985], ["O", 0.962, 0.008, 0.6337], ["O", 0.8386, 0.9668, 0.9213], ["O", 0.6264, 0.3288, 0.9642], ["B", 0.3484, 0.4494, 0.7339], ["O", 0.5103, 0.4755, 0.6318], ["O", 0.0157, 0.8102, 0.8343], ["La", 0.0249, 0.1275, 0.714]]}, "structure_after_r2scan": {"lattice_angstrom": [[9.228, 5.328, 0.0], [-9.228, 5.328, 0.0], [0.0, 0.0, 45.898]], "sites_fractional": [["Si", 0.9985, 0.501, 0.5973], ["Si", 0.1745, 0.8397, 0.5974], ["Si", 0.9955, 0.0008, 0.5981], ["Si", 0.1687, 0.3338, 0.5983], ["Si", 0.3367, 0.6687, 0.5952], ["Si", 0.3323, 0.1603, 0.596], ["Si", 0.5024, 0.4939, 0.5965], ["Si", 0.66, 0.8295, 0.5963], ["Si", 0.4965, 0.0004, 0.5962], ["Si", 0.6643, 0.3344, 0.5962], ["Si", 0.8405, 0.6647, 0.5985], ["Si", 0.8324, 0.1614, 0.5976], ["C", 0.1672, 0.6669, 0.584], ["C", 0.3346, 0.9995, 0.5808], ["C", 0.1653, 0.1658, 0.5844], ["C", 0.3358, 0.4992, 0.5839], ["C", 0.5, 0.8358, 0.5819], ["C", 0.4973, 0.3288, 0.5819], ["C", 0.67, 0.6655, 0.585], ["C", 0.829, 0.9957, 0.5831], ["C", 0.6682, 0.1672, 0.5848], ["C", 0.8327, 0.4984, 0.5827], ["C", 0.0023, 0.8357, 0.5851], ["C", 0.9997, 0.3324, 0.5851], ["Si", 0.1667, 0.6671, 0.5425], ["Si", 0.3335, 0.9997, 0.5413], ["Si", 0.1663, 0.1663, 0.5428], ["Si", 0.3336, 0.4992, 0.5425], ["Si", 0.5, 0.8344, 0.5416], ["Si", 0.4992, 0.3322, 0.5417], ["Si", 0.6679, 0.6665, 0.5428], ["Si", 0.8323, 0.9989, 0.5422], ["Si", 0.667, 0.1668, 0.5426], ["Si", 0.8331, 0.4998, 0.5421], ["Si", 0.0005, 0.834, 0.5431], ["Si", 0.9997, 0.3331, 0.543], ["C", 0.1667, 0.5, 0.5286], ["C", 0.3333, 0.8333, 0.5286], ["C", 0.1667, 1.0, 0.5286], ["C", 0.3333, 0.3333, 0.5286], ["C", 0.5, 0.6667, 0.5286], ["C", 0.5, 0.1667, 0.5286], ["C", 0.6667, 0.5, 0.5286], ["C", 0.8333, 0.8333, 0.5286], ["C", 0.6667, 1.0, 0.5286], ["C", 0.8333, 0.3333, 0.5286], ["C", 0.0, 0.6667, 0.5286], ["C", 0.0, 0.1667, 0.5286], ["Si", 0.1667, 0.5, 0.4873], ["Si", 0.3333, 0.8333, 0.4873], ["Si", 0.1667, 1.0, 0.4873], ["Si", 0.3333, 0.3333, 0.4873], ["Si", 0.5, 0.6667, 0.4873], ["Si", 0.5, 0.1667, 0.4873], ["Si", 0.6667, 0.5, 0.4873], ["Si", 0.8333, 0.8333, 0.4873], ["Si", 0.6667, 1.0, 0.4873], ["Si", 0.8333, 0.3333, 0.4873], ["Si", 0.0, 0.6667, 0.4873], ["Si", 0.0, 0.1667, 0.4873], ["C", 0.1667, 0.6667, 0.4736], ["C", 0.3333, 0.0, 0.4736], ["C", 0.1667, 0.1667, 0.4736], ["C", 0.3333, 0.5, 0.4736], ["C", 0.5, 0.8333, 0.4736], ["C", 0.5, 0.3333, 0.4736], ["C", 0.6667, 0.6667, 0.4736], ["C", 0.8333, 0.0, 0.4736], ["C", 0.6667, 0.1667, 0.4736], ["C", 0.8333, 0.5, 0.4736], ["C", 0.0, 0.8333, 0.4736], ["C", 0.0, 0.3333, 0.4736], ["Si", 0.1667, 0.6667, 0.4325], ["Si", 0.3333, 0.0, 0.4325], ["Si", 0.1667, 0.1667, 0.4325], ["Si", 0.3333, 0.5, 0.4325], ["Si", 0.5, 0.8333, 0.4325], ["Si", 0.5, 0.3333, 0.4325], ["Si", 0.6667, 0.6667, 0.4325], ["Si", 0.8333, 0.0, 0.4325], ["Si", 0.6667, 0.1667, 0.4325], ["Si", 0.8333, 0.5, 0.4325], ["Si", 0.0, 0.8333, 0.4325], ["Si", 0.0, 0.3333, 0.4325], ["C", 1.0, 0.5, 0.4189], ["C", 0.1667, 0.8333, 0.4189], ["C", 0.0, 0.0, 0.4189], ["C", 0.1667, 0.3333, 0.4189], ["C", 0.3333, 0.6667, 0.4189], ["C", 0.3333, 0.1667, 0.4189], ["C", 0.5, 0.5, 0.4189], ["C", 0.6667, 0.8333, 0.4189], ["C", 0.5, 1.0, 0.4189], ["C", 0.6667, 0.3333, 0.4189], ["C", 0.8333, 0.6667, 0.4189], ["C", 0.8333, 0.1667, 0.4189], ["Si", 1.0, 0.5, 0.3776], ["Si", 0.1667, 0.8333, 0.3776], ["Si", 0.0, 0.0, 0.3776], ["Si", 0.1667, 0.3333, 0.3776], ["Si", 0.3333, 0.6667, 0.3776], ["Si", 0.3333, 0.1667, 0.3776], ["Si", 0.5, 0.5, 0.3776], ["Si", 0.6667, 0.8333, 0.3776], ["Si", 0.5, 1.0, 0.3776], ["Si", 0.6667, 0.3333, 0.3776], ["Si", 0.8333, 0.6667, 0.3776], ["Si", 0.8333, 0.1667, 0.3776], ["C", 0.1667, 0.6667, 0.3639], ["C", 0.3333, 0.0, 0.3639], ["C", 0.1667, 0.1667, 0.3639], ["C", 0.3333, 0.5, 0.3639], ["C", 0.5, 0.8333, 0.3639], ["C", 0.5, 0.3333, 0.3639], ["C", 0.6667, 0.6667, 0.3639], ["C", 0.8333, 0.0, 0.3639], ["C", 0.6667, 0.1667, 0.3639], ["C", 0.8333, 0.5, 0.3639], ["C", 0.0, 0.8333, 0.3639], ["C", 0.0, 0.3333, 0.3639], ["H", 0.1667, 0.6667, 0.3406], ["H", 0.3333, 0.0, 0.3406], ["H", 0.1667, 0.1667, 0.3406], ["H", 0.3333, 0.5, 0.3406], ["H", 0.5, 0.8333, 0.3406], ["H", 0.5, 0.3333, 0.3406], ["H", 0.6667, 0.6667, 0.3406], ["H", 0.8333, 0.0, 0.3406], ["H", 0.6667, 0.1667, 0.3406], ["H", 0.8333, 0.5, 0.3406], ["H", 0.0, 0.8333, 0.3406], ["H", 0.0, 0.3333, 0.3406], ["Si", 0.0028, 0.5008, 0.0007], ["Si", 0.1654, 0.8349, 0.001], ["Si", 0.9953, 0.9989, 0.0009], ["Si", 0.1623, 0.3358, 0.9998], ["Si", 0.3379, 0.673, 0.9997], ["Si", 0.337, 0.1701, 0.001], ["Si", 0.5, 0.4943, 0.9988], ["Si", 0.6723, 0.8355, 0.0003], ["Si", 0.4984, 0.9964, 0.0007], ["Si", 0.6602, 0.3325, 0.9997], ["Si", 0.8339, 0.6661, 0.9977], ["Si", 0.8284, 0.1663, 0.0016], ["C", 0.1682, 0.6683, 0.0137], ["C", 0.3332, 0.0009, 0.0139], ["C", 0.1654, 0.168, 0.0121], ["C", 0.3334, 0.5015, 0.0115], ["C", 0.5045, 0.8339, 0.0142], ["C", 0.4992, 0.3337, 0.0157], ["C", 0.666, 0.6649, 0.0123], ["C", 0.833, 0.0025, 0.0149], ["C", 0.6626, 0.1665, 0.0135], ["C", 0.8334, 0.4988, 0.0122], ["C", 0.9982, 0.8337, 0.0136], ["C", 0.9974, 0.3326, 0.0145], ["Si", 0.1669, 0.6668, 0.0549], ["Si", 0.3336, 0.0005, 0.0549], ["Si", 0.1663, 0.1669, 0.0545], ["Si", 0.3337, 0.5005, 0.0541], ["Si", 0.5011, 0.8332, 0.055], ["Si", 0.5002, 0.3335, 0.0555], ["Si", 0.6663, 0.6658, 0.0541], ["Si", 0.8331, 0.0002, 0.0554], ["Si", 0.6653, 0.1666, 0.0548], ["Si", 0.8331, 0.4998, 0.0542], ["Si", 0.9991, 0.833, 0.0547], ["Si", 0.9994, 0.333, 0.0553], ["C", 0.1667, 0.5, 0.0685], ["C", 0.3333, 0.8333, 0.0685], ["C", 0.1667, 1.0, 0.0685], ["C", 0.3333, 0.3333, 0.0685], ["C", 0.5, 0.6667, 0.0685], ["C", 0.5, 0.1667, 0.0685], ["C", 0.6667, 0.5, 0.0685], ["C", 0.8333, 0.8333, 0.0685], ["C", 0.6667, 1.0, 0.0685], ["C", 0.8333, 0.3333, 0.0685], ["C", 0.0, 0.6667, 0.0685], ["C", 0.0, 0.1667, 0.0685], ["Si", 0.1667, 0.5, 0.1097], ["Si", 0.3333, 0.8333, 0.1097], ["Si", 0.1667, 1.0, 0.1097], ["Si", 0.3333, 0.3333, 0.1097], ["Si", 0.5, 0.6667, 0.1097], ["Si", 0.5, 0.1667, 0.1097], ["Si", 0.6667, 0.5, 0.1097], ["Si", 0.8333, 0.8333, 0.1097], ["Si", 0.6667, 1.0, 0.1097], ["Si", 0.8333, 0.3333, 0.1097], ["Si", 0.0, 0.6667, 0.1097], ["Si", 0.0, 0.1667, 0.1097], ["C", 0.1667, 0.6667, 0.1235], ["C", 0.3333, 0.0, 0.1235], ["C", 0.1667, 0.1667, 0.1235], ["C", 0.3333, 0.5, 0.1235], ["C", 0.5, 0.8333, 0.1235], ["C", 0.5, 0.3333, 0.1235], ["C", 0.6667, 0.6667, 0.1235], ["C", 0.8333, 0.0, 0.1235], ["C", 0.6667, 0.1667, 0.1235], ["C", 0.8333, 0.5, 0.1235], ["C", 0.0, 0.8333, 0.1235], ["C", 0.0, 0.3333, 0.1235], ["Si", 0.1667, 0.6667, 0.1646], ["Si", 0.3333, 0.0, 0.1646], ["Si", 0.1667, 0.1667, 0.1646], ["Si", 0.3333, 0.5, 0.1646], ["Si", 0.5, 0.8333, 0.1646], ["Si", 0.5, 0.3333, 0.1646], ["Si", 0.6667, 0.6667, 0.1646], ["Si", 0.8333, 0.0, 0.1646], ["Si", 0.6667, 0.1667, 0.1646], ["Si", 0.8333, 0.5, 0.1646], ["Si", 0.0, 0.8333, 0.1646], ["Si", 0.0, 0.3333, 0.1646], ["C", 1.0, 0.5, 0.1782], ["C", 0.1667, 0.8333, 0.1782], ["C", 0.0, 0.0, 0.1782], ["C", 0.1667, 0.3333, 0.1782], ["C", 0.3333, 0.6667, 0.1782], ["C", 0.3333, 0.1667, 0.1782], ["C", 0.5, 0.5, 0.1782], ["C", 0.6667, 0.8333, 0.1782], ["C", 0.5, 1.0, 0.1782], ["C", 0.6667, 0.3333, 0.1782], ["C", 0.8333, 0.6667, 0.1782], ["C", 0.8333, 0.1667, 0.1782], ["Si", 1.0, 0.5, 0.2194], ["Si", 0.1667, 0.8333, 0.2194], ["Si", 0.0, 0.0, 0.2194], ["Si", 0.1667, 0.3333, 0.2194], ["Si", 0.3333, 0.6667, 0.2194], ["Si", 0.3333, 0.1667, 0.2194], ["Si", 0.5, 0.5, 0.2194], ["Si", 0.6667, 0.8333, 0.2194], ["Si", 0.5, 1.0, 0.2194], ["Si", 0.6667, 0.3333, 0.2194], ["Si", 0.8333, 0.6667, 0.2194], ["Si", 0.8333, 0.1667, 0.2194], ["C", 0.1667, 0.6667, 0.2332], ["C", 0.3333, 0.0, 0.2332], ["C", 0.1667, 0.1667, 0.2332], ["C", 0.3333, 0.5, 0.2332], ["C", 0.5, 0.8333, 0.2332], ["C", 0.5, 0.3333, 0.2332], ["C", 0.6667, 0.6667, 0.2332], ["C", 0.8333, 0.0, 0.2332], ["C", 0.6667, 0.1667, 0.2332], ["C", 0.8333, 0.5, 0.2332], ["C", 0.0, 0.8333, 0.2332], ["C", 0.0, 0.3333, 0.2332], ["H", 0.1667, 0.6667, 0.2565], ["H", 0.3333, 0.0, 0.2565], ["H", 0.1667, 0.1667, 0.2565], ["H", 0.3333, 0.5, 0.2565], ["H", 0.5, 0.8333, 0.2565], ["H", 0.5, 0.3333, 0.2565], ["H", 0.6667, 0.6667, 0.2565], ["H", 0.8333, 0.0, 0.2565], ["H", 0.6667, 0.1667, 0.2565], ["H", 0.8333, 0.5, 0.2565], ["H", 0.0, 0.8333, 0.2565], ["H", 0.0, 0.3333, 0.2565], ["B", 0.0431, 0.385, 0.9519], ["B", 0.9549, 0.4679, 0.8149], ["O", 0.9737, 0.6187, 0.6769], ["O", 0.0819, 0.3158, 0.6819], ["O", 0.914, 0.7716, 0.8767], ["O", 0.4356, 0.572, 0.7534], ["O", 0.9471, 0.9052, 0.7478], ["O", 0.0814, 0.2284, 0.8238], ["O", 0.1676, 0.8343, 0.966], ["O", 0.3499, 0.2134, 0.7849], ["B", 0.2503, 0.4802, 0.8849], ["B", 0.3867, 0.8379, 0.9523], ["O", 0.7146, 0.9541, 0.8782], ["B", 0.8372, 0.9368, 0.951], ["O", 0.5664, 0.237, 0.8093], ["O", 0.0926, 0.8883, 0.7878], ["B", 0.1919, 0.6656, 0.8752], ["O", 0.352, 0.705, 0.9641], ["O", 0.6484, 0.3435, 0.6319], ["O", 0.3744, 0.2556, 0.8342], ["O", 0.1953, 0.0539, 0.7502], ["B", 0.5357, 0.1249, 0.7398], ["O", 0.7079, 0.4021, 0.8999], ["O", 0.2319, 0.1285, 0.875], ["O", 0.7204, 0.4351, 0.7772], ["O", 0.0317, 0.6575, 0.7472], ["O", 0.8916, 0.1996, 0.7401], ["B", 0.2504, 0.0505, 0.6866], ["O", 0.9054, 0.8806, 0.8175], ["O", 0.6276, 0.8189, 0.6324], ["O", 0.2375, 0.3468, 0.7417], ["B", 0.3263, 0.1128, 0.7649], ["O", 0.3203, 0.497, 0.6685], ["O", 0.0561, 0.4349, 0.8267], ["O", 0.3325, 0.5264, 0.859], ["O", 0.8416, 0.6693, 0.9628], ["O", 0.4936, 0.2262, 0.8752], ["B", 0.5009, 0.3291, 0.9539], ["O", 0.992, 0.5163, 0.6326], ["O", 0.2095, 0.8713, 0.632], ["La", 0.2477, 0.412, 0.7923], ["B", 0.008, 0.2897, 0.8354], ["O", 0.316, 0.8456, 0.9276], ["O", 0.8432, 0.0188, 0.6765], ["O", 0.7592, 0.2776, 0.6907], ["O", 0.1831, 0.5591, 0.893], ["B", 0.361, 0.2026, 0.8612], ["O", 0.5826, 0.9306, 0.8194], ["O", 0.4825, 0.7451, 0.675], ["B", 0.6409, 0.4984, 0.7814], ["O", 0.166, 0.3295, 0.6335], ["O", 0.8981, 0.2138, 0.8541], ["O", 0.476, 0.0032, 0.6322], ["B", 0.8844, 0.0522, 0.6485], ["O", 0.524, 0.4417, 0.8002], ["O", 0.8123, 0.1591, 0.9662], ["La", 0.0231, 0.4623, 0.7142], ["O", 0.4963, 0.4579, 0.964], ["B", 0.9456, 0.5982, 0.6485], ["B", 0.0249, 0.7704, 0.863], ["B", 0.4612, 0.2851, 0.8081], ["O", 0.7485, 0.2263, 0.7779], ["O", 0.2296, 0.3667, 0.9001], ["B", 0.8264, 0.1941, 0.9373], ["O", 0.299, 0.7318, 0.8547], ["O", 0.9717, 0.9968, 0.9648], ["O", 0.1342, 0.3397, 0.9635], ["B", 0.0547, 0.5909, 0.7704], ["La", 0.2011, 0.1676, 0.9232], ["O", 0.3006, 0.1998, 0.6945], ["B", 0.7078, 0.3188, 0.7943], ["La", 0.8858, 0.6186, 0.9175], ["O", 0.0189, 0.4883, 0.9645], ["O", 0.3646, 0.6858, 0.6303], ["La", 0.6513, 0.1296, 0.8469], ["O", 0.5598, 0.237, 0.7218], ["O", 0.8255, 0.1303, 0.6337], ["B", 0.6988, 0.3331, 0.7091], ["B", 0.7504, 0.0007, 0.9049], ["O", 0.7062, 0.8567, 0.9646], ["O", 0.3583, 0.1937, 0.9655], ["B", 0.1869, 0.3811, 0.6617], ["B", 0.5622, 0.389, 0.6454], ["B", 0.4298, 0.3298, 0.6942], ["O", 0.8123, 0.3718, 0.82], ["O", 0.2664, 0.6245, 0.705], ["B", 0.5347, 0.806, 0.8056], ["O", 0.0801, 0.6929, 0.8781], ["O", 0.0001, 0.589, 0.7984], ["B", 0.5682, 0.6629, 0.7663], ["O", 0.1155, 0.5057, 0.7659], ["O", 0.3491, 0.0172, 0.6739], ["La", 0.8979, 0.7134, 0.715], ["O", 0.1299, 0.9109, 0.9206], ["O", 0.4745, 0.3056, 0.9226], ["O", 0.4204, 0.6723, 0.8177], ["O", 0.8661, 0.6539, 0.6338], ["B", 0.3555, 0.649, 0.8445], ["O", 0.7744, 0.4682, 0.7188], ["O", 0.1117, 0.9592, 0.6928], ["O", 0.3386, 0.1352, 0.6309], ["B", 0.3364, 0.0037, 0.6424], ["B", 0.765, 0.1682, 0.7527], ["La", 0.9553, 0.0122, 0.8562], ["B", 0.2053, 0.87, 0.9368], ["B", 0.4919, 0.7453, 0.6452], ["O", 0.535, 0.3587, 0.6741], ["B", 0.0179, 0.8599, 0.8132], ["O", 0.5889, 0.7844, 0.7801], ["O", 0.7256, 0.1057, 0.9173], ["O", 0.6726, 0.6228, 0.7658], ["B", 0.3477, 0.619, 0.6845], ["La", 0.6312, 0.0484, 0.6775], ["O", 0.4586, 0.4395, 0.7137], ["B", 0.0693, 0.9426, 0.7627], ["O", 0.6323, 0.0726, 0.7374], ["O", 0.9545, 0.3112, 0.9285], ["O", 0.4199, 0.0643, 0.7576], ["O", 0.4821, 0.9679, 0.9653], ["B", 0.5644, 0.3154, 0.8995], ["O", 0.9696, 0.0098, 0.6335], ["O", 0.845, 0.9681, 0.9217], ["O", 0.6281, 0.3254, 0.9645], ["B", 0.3738, 0.4482, 0.735], ["O", 0.515, 0.4731, 0.6317], ["O", 0.0849, 0.833, 0.8371], ["La", 0.0473, 0.1268, 0.7157]]}, "definitions": "The barrier for holes is the channel's valence edge less the insulator's, and that for electrons is the insulator's conduction edge less the channel's. By our own rule, the glass's valence edge passes over one filled level for every 20 anions, which in oxides usually puts it 0.2 to 0.7 eV under the highest, and with nitrogen can put it further. Its conduction edge passes over up to as many empty levels that are spread over fewer than ten atoms.", "run_times": ["r²SCAN and HSE06 on the channel's crystal (8 atoms): 8 s on 16 vCPUs (Intel Xeon).", "melt, quench and vibrations of the glass with PET-MAD, 6 runs (125 atoms): 1,100 to 3,054 s each on 4 vCPUs (AMD EPYC, Intel Xeon).", "r²SCAN relaxation of the glass in the DFT code, 6 runs (125 atoms): 341 to 1,145 s each on 16 vCPUs (AMD EPYC, Intel Xeon).", "levels of the glass in the DFT code, once with HSE06 and twice with dielectric-dependent PBE0, 6 runs (125 atoms): 296 to 749 s each on 16 vCPUs (AMD EPYC, Intel Xeon).", "melt and quench of the insulator on the channel with PET-MAD, 10 runs (295 atoms): 1,241 to 2,439 s each on 16 vCPUs (AMD EPYC).", "r²SCAN relaxation of the stack in the DFT code, 10 runs (391 atoms): 272 to 603 s each on 16 vCPUs (AMD EPYC, Intel Xeon)."]}